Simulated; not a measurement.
{"defect": "interstitial O", "place": "0.0 Å into the amorphous SiO₂ from interface 1, 4H-SiC(11-20) under SiO₂", "stack": "SiO₂ on 4H-SiC(11-20)", "series": ["interstitial O in a stack of SiO₂ on 4H-SiC(11-20), by its depth at interface 1, 4H-SiC(11-20) under SiO₂"], "model": "The clean cell has 247 atoms and is 10.7 × 10.1 Å in the plane. It repeats 15 Å of 4H-SiC and 11 Å of amorphous SiO₂, with no vacuum. In the plane the 4H-SiC has r²SCAN's lattice constant (a = 3.078 Å). The film is one small, fully bonded network of about 2.2 g/cm³, which stands in for the glass. Interface 1 has seven Si–O, four C–Si and three C–O bonds to the film. Interface 2 has seven Si–O, five C–Si and two C–O bonds to the film. The cell is one of 48 networks that were annealed by switching bonds under a model of springs, with four H atoms on chosen sorts of site. The learned potential PET-MAD relaxed the lowest, and r²SCAN chose among eight for a low energy, a clean gap, a small field in the channel and a usual density. The cell was aged until 47 anneals and pushes with PET-MAD proposed nothing that r²SCAN put 0.01 eV lower. r²SCAN then relaxed its atoms and its period. A real interface has many local structures, and this is only one.", "method": "Plane-wave PAW DFT in our DFT code, with waves that fade out about a cutoff of 510 eV and end at 561, the one k-point (¼, ¼, ¼) and 0.01 eV of Gaussian smearing. The meta-GGA r²SCAN and the screened hybrid HSE06 each relaxed all the atoms, at a fixed lattice. The learned potential PET-MAD, which knows no charge, relaxed 78 starts near this site and proposed 30 forms. Rough neutral single points, and then the relaxed states' orbitals, suggested which charges could be stable with the Fermi level between about -1.6 and 4.7 eV on HSE06's scale below. No charge past ±4 was tried, nor past ±2 in a cell that differs from the clean one only by an O atom or an added H. r²SCAN relaxed the likeliest forms, and some that were built by rule, with the charge +2, +1, 0, −1 or −2. In each charge that it held, it also relaxed any new form among the lowest two that another learned potential found from those forms and 32 or more distortions. That search had two rounds, whose starts and forms are counted together, repeats included. The second had more and other distortions, and handed up to twice as many forms to r²SCAN. HSE06 relaxed the lowest of them and further starts, with the charge +2, +1, 0, −1 or −2. Each charge's lowest state was then solved again, in every functional, with a free spin and a search for lower electronic states. A charge counts only if it stays at the defect. Its periodic images are removed by this study's own solution of Komsa and Pasquarello's model, with a Gaussian charge and a fitted dipole between layers of calculated permittivity, lined up at the far atoms. As a check, HSE06 relaxed each state again in a cell of twice the area, without that search. A layer's band edges are calculated apart, in the same functional on a k-mesh, and lined up by the potential at its inner atoms. They are the bulk material's, and lack a thin layer's confinement, though a monolayer's are those of the lone sheet. A crystal's have r²SCAN's shift from spin–orbit coupling, which nothing else has, and a glass's lie in the tails of its bands. No energy has vibrations or temperature.", "known_errors": "Against 10 measured levels of dangling bonds at Si and SiC under SiO₂, HSE06 was 0.58 eV off on average (28% of the gap). That failed our check, as it did no better between like cases than predicting no change. On Si its +1/0 levels were on average 0.31 eV too low (28%), and its 0/−1 levels 0.13 eV too high (12%). On SiC those of a C adatom over a second-layer C, which may not be the measured centre, were 2.01 eV too high (62%). On the hollow site, which was tried afterwards, its +1/0 level was 0.43 eV too low (13%), and its 0/−1 level 0.92 eV too high (28%). Against 46 measured levels of main-group defects in bulk crystals, placed in the middle of such stacks' channels, HSE06 gave a value for 43, and was 0.13 eV off on average (7% of the gap). That missed our marks, but beat predicting no change between like cases. Against 24 measured levels of transition metals placed likewise, HSE06 was 0.18 eV off on average (13% of the gap). That passed our check. Against 9 measured levels in insulators, which are less surely assigned, HSE06 gave a value for 7, and was 0.54 eV off on average (8% of the insulator's calculated gap), mostly too low. That missed our marks, but beat predicting no change between like cases. Against 36 measured valence offsets at insulators, HSE06 was 0.73 eV off on average (36% of their size), mostly too low. That missed our marks, but beat predicting no change between like cases. HSE06's isotropic hyperfine couplings were a median of 22% from 9 measured ones. That missed our marks, but beat predicting no change between like cases. A 4×4 k-mesh moved r²SCAN's formation energies of seven defects by up to 0.03 eV (about 1%) in a stack on Si that is 12 Å wide, and a Si vacancy's by 0.18 eV (about 5%) in one of 11 Å. The search for forms had one round unless the method says two, and it can miss a lower one, above all in a glass. After one round, a harder search put some charge over 0.1 eV lower in r²SCAN in 18 of 70 random defects, by 0.55 eV on average (19% of those formation energies) and up to 1.3. After two, a third round did so in 8 of 50 others, by 0.47 eV on average (23% of those formation energies) and up to 1.0. A state with fewer than two unpaired electrons had our DFT code's light search for lower electronic states, and its standard one lowered none of 180 such states. In 139 defects, VASP's r²SCAN levels on the same structures differed by 0.02 eV on average (0.8% of the first layer's HSE06 gap).", "notes": ["In HSE06 these atoms have left their sites in the clean stack, by up to 2.9 Å: in charge +2 and +1, C146. The energies and levels of such a charge include that rearrangement.", "In HSE06's charge +2, +1, −1 and −2 the added atom has pushed one of the stack's own over 2 Å away. The place given is the added atom's, and the trap may lie several Å from it.", "The defect may have further levels in its own layer's wider gap, since a charge whose orbital lies in the bands of 4H-SiC can't be kept on it here.", "In charge +2 it lies 1.0 Å into the 4H-SiC from interface 1, 4H-SiC(11-20) under SiO₂.", "In charge +1 it lies 1.0 Å into the 4H-SiC from interface 1, 4H-SiC(11-20) under SiO₂.", "At a level outside the gap of 4H-SiC, one of the two charges would in time give its carrier to those bands. It stays at the defect here, since this thin cell's gap is wider or its own atoms hold it."], "conventions": "Edges, levels and orbitals count from each functional's own valence edge of 4H-SiC, where that layer comes nearest to the defect. A formation energy has the Fermi level there, and exchanges atoms with O₂ molecules. Atoms keep their numbers in the clean stack. The near atoms' places count from the defect's centre, with z across the layers. Each is at its periodic image nearest that, so a bond may cross the cell's edge. An IAO charge is an atom's charge in our DFT code's intrinsic atomic orbitals. A distortion includes any shift of whole layers against each other, which so small a cell can exaggerate.", "band_edges_eV": {"HSE06": {"4H-SiC": {"valence": 0.0, "conduction": 3.13}, "amorphous SiO₂": {"valence": -2.41, "conduction": 5.06}}, "HISS": {"4H-SiC": {"valence": 0.0, "conduction": 3.67}, "amorphous SiO₂": {"valence": -2.73, "conduction": 5.81}}, "TASK": {"4H-SiC": {"valence": 0.0, "conduction": 2.96}, "amorphous SiO₂": {"valence": -2.23, "conduction": 6.27}}, "r²SCAN": {"4H-SiC": {"valence": 0.0, "conduction": 2.6}, "amorphous SiO₂": {"valence": -2.0, "conduction": 4.36}}, "G₀W₀ from HSE06, in the bulk crystal, on HSE06's scale, with no like correction to the defect's levels": {"known_error": "G₀W₀'s edges aren't shown to be better than the hybrids'. It has no vertex terms or vibrations, its gap of Si is 1.41 eV, or 26% over the 1.12 measured at room temperature, and a start from r²SCAN made seven crystals' gaps 6 to 15% narrower.", "4H-SiC": {"valence": -0.68, "conduction": 3.01}}}, "lowest held charges as the Fermi level rises through the gap of 4H-SiC": {"HSE06": ["+2", "0", "−2"], "HISS": ["+2", "0", "−2"], "TASK": ["+2", "+1", "0", "−2"], "r²SCAN": ["+2", "0", "−2"]}, "charge_transition_levels": [{"charges": "+2/+1", "eV": {"HSE06": 1.35, "HISS": 1.58, "TASK": 1.04, "r²SCAN": 0.91}, "against 4H-SiC": {"in the gap": ["HSE06", "HISS", "TASK", "r²SCAN"]}, "in_HSE06": {"both_charges_can_be_the_lowest": false, "mass_weighted_distortion_angstrom_root_u": 1.4, "from the edges of 4H-SiC, eV": {"over_valence": 1.35, "under_conduction": 1.78}, "from the edges of amorphous SiO₂, eV": {"over_valence": 3.76, "under_conduction": 3.71}, "at the fixed atoms of charge +2": {"vertical_level_eV": 2.12, "relaxation_energy_eV": 0.76}, "at the fixed atoms of charge +1": {"vertical_level_eV": 0.49, "relaxation_energy_eV": 0.86}, "eV in a cell of twice the area": 1.36}}, {"charges": "+2/0", "eV": {"HSE06": 1.03, "HISS": 1.22, "TASK": 1.08, "r²SCAN": 0.7}, "against 4H-SiC": {"in the gap": ["HSE06", "HISS", "TASK", "r²SCAN"]}, "in_HSE06": {"both_charges_can_be_the_lowest": true, "mass_weighted_distortion_angstrom_root_u": 13.4, "note": "The two charges differ in their bonds, so the distortion and any relaxation energy include that rebonding, which may have a barrier.", "from the edges of 4H-SiC, eV": {"over_valence": 1.03, "under_conduction": 2.11}, "from the edges of amorphous SiO₂, eV": {"over_valence": 3.44, "under_conduction": 4.04}, "eV in a cell of twice the area": 1.02}}, {"charges": "+1/0", "eV": {"HSE06": 0.7, "HISS": 0.86, "TASK": 1.13, "r²SCAN": 0.49}, "against 4H-SiC": {"in the gap": ["HSE06", "HISS", "TASK", "r²SCAN"]}, "in_HSE06": {"both_charges_can_be_the_lowest": false, "mass_weighted_distortion_angstrom_root_u": 13.1, "note": "The two charges differ in their bonds, so the distortion and any relaxation energy include that rebonding, which may have a barrier.", "from the edges of 4H-SiC, eV": {"over_valence": 0.7, "under_conduction": 2.43}, "from the edges of amorphous SiO₂, eV": {"over_valence": 3.11, "under_conduction": 4.36}, "at the fixed atoms of charge +1": {"vertical_level_eV": 3.3, "relaxation_energy_eV": 2.59}, "eV in a cell of twice the area": 0.69}}, {"charges": "0/−1", "eV": {"HSE06": 3.53, "HISS": 3.96, "TASK": 2.71, "r²SCAN": 2.78}, "against 4H-SiC": {"over the conduction edge": ["HSE06", "HISS", "r²SCAN"], "in the gap": ["TASK"]}, "in_HSE06": {"both_charges_can_be_the_lowest": false, "mass_weighted_distortion_angstrom_root_u": 14.9, "note": "The two charges differ in their bonds, so the distortion and any relaxation energy include that rebonding, which may have a barrier.", "from the edges of 4H-SiC, eV": {"over_valence": 3.53, "under_conduction": -0.4}, "from the edges of amorphous SiO₂, eV": {"over_valence": 5.94, "under_conduction": 1.53}, "at the fixed atoms of charge −1": {"vertical_level_eV": 0.21, "relaxation_energy_eV": 3.32}, "eV in a cell of twice the area": 3.54}}, {"charges": "0/−2", "eV": {"HSE06": 2.73, "HISS": 3.18, "TASK": 2.13, "r²SCAN": 2.17}, "against 4H-SiC": {"in the gap": ["HSE06", "HISS", "TASK", "r²SCAN"]}, "in_HSE06": {"both_charges_can_be_the_lowest": true, "mass_weighted_distortion_angstrom_root_u": 15.5, "note": "The two charges differ in their bonds, so the distortion and any relaxation energy include that rebonding, which may have a barrier.", "from the edges of 4H-SiC, eV": {"over_valence": 2.73, "under_conduction": 0.4}, "from the edges of amorphous SiO₂, eV": {"over_valence": 5.14, "under_conduction": 2.33}, "eV in a cell of twice the area": 2.76}}, {"charges": "−1/−2", "eV": {"HSE06": 1.93, "HISS": 2.4, "TASK": 1.55, "r²SCAN": 1.56}, "against 4H-SiC": {"in the gap": ["HSE06", "HISS", "TASK", "r²SCAN"]}, "in_HSE06": {"both_charges_can_be_the_lowest": false, "mass_weighted_distortion_angstrom_root_u": 2.1, "from the edges of 4H-SiC, eV": {"over_valence": 1.93, "under_conduction": 1.21}, "from the edges of amorphous SiO₂, eV": {"over_valence": 4.34, "under_conduction": 3.13}, "at the fixed atoms of charge −1": {"vertical_level_eV": 2.53, "relaxation_energy_eV": 0.6}, "at the fixed atoms of charge −2": {"vertical_level_eV": 1.37, "relaxation_energy_eV": 0.56}, "eV in a cell of twice the area": 1.97}}], "U = E(q+1) + E(q−1) − 2E(q), in eV, by q": {"+1": {"HSE06": -0.65, "HISS": -0.72, "TASK": 0.1, "r²SCAN": -0.42}, "0": {"HSE06": 2.83, "HISS": 3.09, "TASK": 1.57, "r²SCAN": 2.29}, "−1": {"HSE06": -1.6, "HISS": -1.55, "TASK": -1.16, "r²SCAN": -1.22}}, "charge_states": [{"charge": "+2", "formation_energy_eV": {"HSE06": -2.93, "HISS": -3.63, "r²SCAN": -2.33}, "in_HSE06": {"net_spin_moment_mu_B": 0, "atoms": [{"atom": "O248", "bonds_angstrom": {"Si153": 1.746, "Si145": 1.811, "Si133": 1.911}, "bond_angles_degrees": [113.8, 116.8, 118.9], "iao_charge": -0.8}, {"atom": "Si133", "bonds_angstrom": {"C114": 1.835, "C140": 1.846, "C134": 1.858, "O248": 1.911}, "bond_angles_degrees": [97.1, 108.3, 108.8, 112.8, 114.1, 115.4], "iao_charge": 1.2, "iao_charge_in_the_clean_stack": 1.07}, {"atom": "C146", "bonds_angstrom": {"C154": 1.394, "Si155": 1.899, "Si153": 1.9, "Si135": 1.939}, "bond_angles_degrees": [91.0, 108.6, 109.8, 111.8, 114.3, 119.0], "iao_charge": -0.81, "iao_charge_in_the_clean_stack": -1.15}, {"atom": "Si135", "bonds_angstrom": {"C122": 1.858, "C134": 1.865, "C136": 1.867, "C146": 1.939}, "bond_angles_degrees": [105.2, 105.9, 109.4, 109.8, 111.6, 114.8], "iao_charge": 1.09, "iao_charge_in_the_clean_stack": 1.04}, {"atom": "C154", "bonds_angstrom": {"O241": 1.301, "C146": 1.394, "Si179": 1.764}, "bond_angles_degrees": [68.4, 135.6, 155.8], "iao_charge": 0.07, "iao_charge_in_the_clean_stack": -0.63}, {"atom": "Si145", "bonds_angstrom": {"O242": 1.6, "O248": 1.811, "C130": 1.861, "C150": 1.866}, "bond_angles_degrees": [97.7, 105.7, 106.6, 108.6, 111.4, 124.5], "iao_charge": 1.44, "iao_charge_in_the_clean_stack": 1.3}, {"atom": "Si179", "bonds_angstrom": {"O191": 1.572, "O198": 1.575, "C154": 1.764, "O241": 1.765}, "bond_angles_degrees": [43.3, 106.2, 111.5, 119.5, 123.3, 127.5], "iao_charge": 1.69, "iao_charge_in_the_clean_stack": 1.66}, {"atom": "Si153", "bonds_angstrom": {"O213": 1.635, "O248": 1.746, "C132": 1.785, "C146": 1.9}, "bond_angles_degrees": [101.5, 103.7, 108.7, 112.6, 113.3, 117.4], "iao_charge": 1.47, "iao_charge_in_the_clean_stack": 1.29}], "new_bonds_angstrom": {"Si133–O248": 1.91, "Si135–C146": 1.94, "Si145–O248": 1.81, "C146–C154": 1.39, "C146–Si155": 1.9, "Si153–O248": 1.75, "C154–Si179": 1.76}, "broken_bonds_angstrom": {"Si133–C146": 3.6, "Si135–C154": 2.81, "Si145–C146": 4.65, "C146–Si179": 3.09, "Si153–C154": 2.38, "C154–Si155": 2.85}, "largest_move_of_a_host_atom_angstrom": {"within 5 Å": 2.87, "beyond": 0.26}, "included_correction_for_periodic_images_eV": 0.42, "near_atoms_angstrom": {"O248": [0.97, -0.72, -1.01], "Si179": [0.37, 1.27, 1.39], "O191": [0.22, -0.02, 2.26], "Si133": [-0.2, 0.0, -2.33], "O230": [-2.21, -0.74, 0.61], "O198": [-0.86, 2.11, 0.87], "C154": [1.74, 1.74, 0.39], "O242": [-0.23, -2.44, 0.49], "Si145": [0.78, -2.51, -0.75], "Si153": [2.59, -0.08, -0.88], "C134": [-0.22, 1.85, -2.15], "Si147": [-1.24, 2.56, -0.69], "Si159": [-2.9, -0.01, -0.72], "C140": [-1.94, -0.63, -2.23], "Si185": [-1.86, -2.34, 0.65], "C146": [2.49, 1.81, -0.78], "O241": [1.81, 2.28, 1.57], "O213": [3.43, -0.43, 0.49], "Si135": [1.52, 2.49, -2.32], "C130": [-0.16, -3.13, -2.24], "C114": [0.69, -0.64, -3.8], "C150": [2.5, -3.23, -0.68], "C132": [3.4, -0.68, -2.35], "C122": [2.44, 1.86, -3.8], "Si155": [4.26, 2.51, -0.7], "C136": [1.5, 4.36, -2.35]}}, "change of HSE06's formation energy in a cell of twice the area, eV": 0.01, "higher_forms_without_the_electronic_search": {"r²SCAN": [{"eV_higher": 2.4, "net_spin_moment_mu_B": 0, "new_bonds_angstrom": {"Si145–O248": 1.72, "C146–C154": 1.65, "C146–O248": 1.5, "Si153–O248": 1.69}, "broken_bonds_angstrom": {"Si145–C146": 2.89, "C154–Si155": 2.93}}, {"eV_higher": 2.45, "net_spin_moment_mu_B": 0, "new_bonds_angstrom": {"Si145–O248": 1.76, "C146–O248": 1.4, "Si153–O248": 1.73}, "broken_bonds_angstrom": {"Si145–C146": 2.75, "C146–Si153": 2.33}}, {"eV_higher": 2.54, "net_spin_moment_mu_B": 0, "new_bonds_angstrom": {"Si133–O248": 1.79, "Si145–O248": 1.86, "C146–O248": 1.35}, "broken_bonds_angstrom": {"Si133–C146": 2.69, "Si145–C146": 2.69}}]}}, {"charge": "+1", "formation_energy_eV": {"HSE06": -1.58, "HISS": -2.04, "r²SCAN": -1.42}, "in_HSE06": {"net_spin_moment_mu_B": 1, "atoms": [{"atom": "O248", "bonds_angstrom": {"Si145": 1.79, "Si153": 1.792, "Si133": 1.864}, "bond_angles_degrees": [115.6, 117.6, 119.1], "iao_charge": -0.8}, {"atom": "C154", "bonds_angstrom": {"O241": 1.407, "C146": 1.436, "Si179": 1.72}, "bond_angles_degrees": [64.5, 132.5, 161.4], "iao_charge": -0.24, "iao_charge_in_the_clean_stack": -0.63}, {"atom": "Si133", "bonds_angstrom": {"C114": 1.842, "C140": 1.856, "C134": 1.861, "O248": 1.864}, "bond_angles_degrees": [97.3, 108.5, 109.9, 111.7, 114.4, 114.8], "iao_charge": 1.21, "iao_charge_in_the_clean_stack": 1.07}, {"atom": "C146", "bonds_angstrom": {"C154": 1.436, "Si153": 1.842, "Si155": 1.863, "Si135": 1.876}, "bond_angles_degrees": [84.0, 108.0, 113.4, 113.6, 114.2, 119.8], "iao_charge": -0.84, "iao_charge_in_the_clean_stack": -1.15}, {"atom": "Si135", "bonds_angstrom": {"C122": 1.871, "C136": 1.873, "C146": 1.876, "C134": 1.879}, "bond_angles_degrees": [105.4, 106.3, 109.0, 109.4, 113.3, 113.5], "iao_charge": 1.08, "iao_charge_in_the_clean_stack": 1.04}, {"atom": "Si145", "bonds_angstrom": {"O242": 1.602, "O248": 1.79, "C130": 1.866, "C150": 1.867}, "bond_angles_degrees": [98.7, 105.1, 107.7, 108.2, 111.2, 123.8], "iao_charge": 1.44, "iao_charge_in_the_clean_stack": 1.3}, {"atom": "Si179", "bonds_angstrom": {"O198": 1.594, "O191": 1.595, "O241": 1.689, "C154": 1.72}, "bond_angles_degrees": [48.7, 110.6, 116.1, 116.9, 119.1, 127.8], "iao_charge": 1.67, "iao_charge_in_the_clean_stack": 1.66}, {"atom": "Si155", "bonds_angstrom": {"O243": 1.642, "C146": 1.863, "C142": 1.882, "C156": 1.901}, "bond_angles_degrees": [104.7, 106.8, 107.6, 107.9, 109.9, 119.0], "iao_charge": 1.31, "iao_charge_in_the_clean_stack": 1.3}], "new_bonds_angstrom": {"Si133–O248": 1.86, "Si135–C146": 1.88, "Si145–O248": 1.79, "C146–C154": 1.44, "C146–Si155": 1.86, "Si153–O248": 1.79, "C154–Si179": 1.72}, "broken_bonds_angstrom": {"Si133–C146": 3.56, "Si135–C154": 2.79, "Si145–C146": 4.64, "C146–Si179": 3.12, "C154–Si155": 2.86}, "largest_move_of_a_host_atom_angstrom": {"within 5 Å": 2.88, "beyond": 0.26}, "hirshfeld_spins": {"C154": 0.41, "O241": 0.19, "Si153": 0.07, "C146": 0.07}, "hyperfine_couplings_MHz": [{"atom": "C154", "isotope": "C-13", "isotropic": 65.2, "principal_values": [7.9, 8.5, 179.3]}, {"atom": "Si135", "isotope": "Si-29", "isotropic": -96.8, "principal_values": [-109.5, -90.7, -90.2]}, {"atom": "O241", "isotope": "O-17", "isotropic": -22.1, "principal_values": [-92.0, 11.5, 14.1]}, {"atom": "Si179", "isotope": "Si-29", "isotropic": 42.4, "principal_values": [38.3, 41.3, 47.5]}], "localised_orbitals": [{"eV": 0.96, "spin": "up", "filling": 1.0, "share_on_the_near_atoms": 0.64, "largest_shares": {"C154": 0.4, "O241": 0.17, "C146": 0.1}}], "included_correction_for_periodic_images_eV": 0.1, "near_atoms_angstrom": {"O248": [0.96, -0.74, -1.04], "Si179": [0.37, 1.3, 1.38], "O191": [0.15, 0.0, 2.27], "Si133": [-0.18, 0.0, -2.32], "C154": [1.7, 1.65, 0.34], "O230": [-2.21, -0.75, 0.6], "O198": [-0.93, 2.09, 0.9], "O242": [-0.22, -2.44, 0.48], "Si153": [2.59, -0.02, -0.82], "Si145": [0.78, -2.5, -0.76], "C134": [-0.21, 1.85, -2.16], "Si147": [-1.22, 2.54, -0.67], "Si159": [-2.89, -0.01, -0.73], "C140": [-1.93, -0.63, -2.23], "Si185": [-1.85, -2.34, 0.64], "C146": [2.5, 1.82, -0.85], "O241": [1.76, 2.23, 1.62], "Si135": [1.55, 2.5, -2.31], "C130": [-0.16, -3.13, -2.24], "C114": [0.7, -0.64, -3.81], "C150": [2.5, -3.23, -0.69], "C122": [2.45, 1.87, -3.82], "Si155": [4.23, 2.49, -0.71], "C136": [1.5, 4.37, -2.36], "O243": [4.94, 1.72, 0.56], "C142": [5.09, 1.9, -2.28], "C156": [4.12, 4.38, -0.7]}}, "change of HSE06's formation energy in a cell of twice the area, eV": 0.01, "higher_forms_without_the_electronic_search": {"r²SCAN": [{"eV_higher": 0.6, "net_spin_moment_mu_B": 1, "new_bonds_angstrom": {"Si145–O248": 1.67, "C150–O248": 1.46, "Si153–O248": 1.87}, "broken_bonds_angstrom": {"Si145–C150": 2.82, "Si153–C154": 2.45}}, {"eV_higher": 0.86, "net_spin_moment_mu_B": 1, "new_bonds_angstrom": {"Si145–O248": 1.74, "C146–O248": 1.43, "Si153–O248": 1.72}, "broken_bonds_angstrom": {"Si145–C146": 2.66, "C146–Si153": 2.49}}, {"eV_higher": 1.14, "net_spin_moment_mu_B": 1, "new_bonds_angstrom": {"Si133–O248": 1.87, "C146–O248": 1.41, "Si179–O248": 1.75}, "broken_bonds_angstrom": {"Si133–C146": 2.49, "C146–Si179": 2.57}}, {"eV_higher": 1.33, "net_spin_moment_mu_B": 1, "new_bonds_angstrom": {"Si133–O248": 1.76, "Si145–O248": 1.77, "C146–O248": 1.39}, "broken_bonds_angstrom": {"Si133–C146": 2.71, "Si145–C146": 2.53}}, {"eV_higher": 2.59, "net_spin_moment_mu_B": 1, "new_bonds_angstrom": {"Si145–O248": 1.71, "C146–C154": 1.62, "C146–O248": 1.49, "Si153–O248": 1.74}, "broken_bonds_angstrom": {"Si145–C146": 2.84, "C146–Si153": 2.32, "C154–Si155": 2.88}}]}}, {"charge": "0", "formation_energy_eV": {"HSE06": -0.87, "HISS": -1.18, "r²SCAN": -0.93}, "in_HSE06": {"net_spin_moment_mu_B": 0, "atoms": [{"atom": "O248", "bonds_angstrom": {"C146": 1.426, "Si179": 1.614}, "bond_angles_degrees": [123.8], "iao_charge": -0.67}, {"atom": "C146", "bonds_angstrom": {"O248": 1.426, "Si153": 1.84, "Si133": 1.872, "Si145": 1.876}, "bond_angles_degrees": [89.5, 110.1, 111.4, 112.3, 114.4, 117.1], "iao_charge": -0.64, "iao_charge_in_the_clean_stack": -1.15}, {"atom": "Si179", "bonds_angstrom": {"O191": 1.58, "O198": 1.6, "O248": 1.614, "O241": 1.63}, "bond_angles_degrees": [100.5, 102.6, 107.1, 112.4, 116.3, 117.0], "iao_charge": 1.81, "iao_charge_in_the_clean_stack": 1.66}], "new_bonds_angstrom": {"C146–O248": 1.43, "Si179–O248": 1.61}, "broken_bonds_angstrom": {"C146–Si179": 2.68}, "largest_move_of_a_host_atom_angstrom": {"within 5 Å": 0.59, "beyond": 0.29}, "included_correction_for_periodic_images_eV": 0.0, "near_atoms_angstrom": {"O248": [0.0, 0.0, 0.0], "C146": [0.88, -0.64, -0.92], "Si179": [0.46, 1.16, 1.02], "Si133": [-0.16, -0.02, -2.34], "O191": [0.45, 0.36, 2.39], "O198": [-0.68, 2.27, 0.83], "O230": [-2.35, -0.84, 0.67], "O242": [-0.28, -2.58, 0.51], "O241": [1.87, 1.84, 0.6], "Si145": [0.75, -2.51, -0.74], "Si153": [2.62, -0.06, -0.84], "C134": [-0.24, 1.87, -2.21], "Si147": [-1.21, 2.55, -0.71], "Si159": [-2.87, -0.05, -0.71], "C140": [-1.94, -0.65, -2.25], "Si185": [-1.9, -2.41, 0.65], "C154": [2.47, 1.79, -0.75]}}, "change of HSE06's formation energy in a cell of twice the area, eV": 0.0, "higher_forms_without_the_electronic_search": {"r²SCAN": [{"eV_higher": 0.69, "net_spin_moment_mu_B": 0, "new_bonds_angstrom": {"C130–O248": 1.42, "Si145–O248": 1.61}, "broken_bonds_angstrom": {"C130–Si145": 2.89}}, {"eV_higher": 1.1, "net_spin_moment_mu_B": 0, "new_bonds_angstrom": {"Si145–O248": 1.64, "C146–O248": 1.47, "Si153–O248": 1.79}, "broken_bonds_angstrom": {"Si145–C146": 2.72}}, {"eV_higher": 1.24, "net_spin_moment_mu_B": 0, "new_bonds_angstrom": {"Si133–O248": 1.76, "Si135–C146": 1.83, "Si145–O248": 1.73, "C146–C154": 1.49, "C146–Si155": 1.84, "Si153–O248": 1.98, "C154–Si179": 1.73}, "broken_bonds_angstrom": {"Si133–C146": 3.55, "Si135–C154": 2.88, "Si145–C146": 4.67, "C146–Si179": 3.1, "C154–Si155": 2.9}}, {"eV_higher": 1.46, "net_spin_moment_mu_B": 0, "new_bonds_angstrom": {"Si133–O248": 1.61, "C146–O248": 1.44}, "broken_bonds_angstrom": {"Si133–C146": 2.81}}, {"eV_higher": 1.82, "net_spin_moment_mu_B": 0, "new_bonds_angstrom": {"Si133–O248": 1.87, "Si145–O248": 1.63, "C146–O248": 1.42}, "broken_bonds_angstrom": {"Si145–C146": 2.79}}]}}, {"charge": "−1", "formation_energy_eV": {"HSE06": 2.66, "HISS": 2.77, "r²SCAN": 1.86}, "in_HSE06": {"net_spin_moment_mu_B": 1, "atoms": [{"atom": "O248", "bonds_angstrom": {"Si179": 1.58, "Si147": 1.61}, "bond_angles_degrees": [163.0], "iao_charge": -0.91}, {"atom": "C134", "bonds_angstrom": {"Si135": 1.824, "Si115": 1.827, "Si133": 1.836}, "bond_angles_degrees": [112.3, 116.0, 118.1], "iao_charge": -0.85, "iao_charge_in_the_clean_stack": -1.09}, {"atom": "Si147", "bonds_angstrom": {"O248": 1.61, "O198": 1.615, "C160": 1.847, "C148": 1.909}, "bond_angles_degrees": [96.7, 97.9, 106.1, 113.6, 117.3, 126.5], "iao_charge": 1.48, "iao_charge_in_the_clean_stack": 1.3}, {"atom": "Si179", "bonds_angstrom": {"O248": 1.58, "O191": 1.603, "O241": 1.67, "C146": 1.86}, "bond_angles_degrees": [101.1, 104.2, 109.7, 111.6, 114.4, 114.8], "iao_charge": 1.68, "iao_charge_in_the_clean_stack": 1.66}, {"atom": "O198", "bonds_angstrom": {"Si147": 1.615, "Si189": 1.731}, "bond_angles_degrees": [113.6], "iao_charge": -0.92, "iao_charge_in_the_clean_stack": -0.88}], "new_bonds_angstrom": {"Si147–O248": 1.61, "Si179–O248": 1.58, "Si189–O198": 1.73}, "broken_bonds_angstrom": {"C134–Si147": 3.2, "Si179–O198": 3.84}, "largest_move_of_a_host_atom_angstrom": {"within 5 Å": 2.27, "beyond": 0.6}, "hirshfeld_spins": {"C134": 0.57}, "hyperfine_couplings_MHz": [{"atom": "C134", "isotope": "C-13", "isotropic": 98.0, "principal_values": [34.4, 34.6, 225.0]}, {"atom": "Si115", "isotope": "Si-29", "isotropic": 32.0, "principal_values": [30.5, 31.5, 34.1]}, {"atom": "Si135", "isotope": "Si-29", "isotropic": 31.8, "principal_values": [30.7, 30.9, 33.8]}, {"atom": "Si133", "isotope": "Si-29", "isotropic": 30.4, "principal_values": [29.3, 29.9, 32.0]}], "localised_orbitals": [{"eV": 2.58, "spin": "down", "filling": 0.0, "share_on_the_near_atoms": 0.69, "largest_shares": {"C134": 0.52}}], "included_correction_for_periodic_images_eV": 0.14, "near_atoms_angstrom": {"Si179": [0.61, 0.6, 0.64], "C146": [0.91, -0.56, -0.79], "O248": [-0.65, 1.5, 0.34], "O191": [0.48, -0.13, 2.06], "Si133": [-0.14, -0.01, -2.25], "O230": [-2.22, -0.86, 0.62], "O241": [1.85, 1.71, 0.53], "O242": [-0.22, -2.51, 0.61], "Si145": [0.77, -2.42, -0.66], "Si153": [2.66, -0.06, -0.9], "Si159": [-2.84, -0.01, -0.67], "C140": [-1.92, -0.59, -2.24], "C134": [-0.11, 1.81, -2.47], "C154": [2.49, 1.78, -0.78], "Si185": [-1.85, -2.49, 0.68], "Si147": [-1.63, 2.77, 0.17], "C160": [-3.02, 1.86, -0.65], "Si135": [1.57, 2.51, -2.27], "O198": [-1.9, 3.32, 1.67], "C148": [-1.21, 4.43, -0.66], "Si115": [-1.12, 2.53, -3.81], "Si189": [-2.36, 4.99, 1.71]}}, "change of HSE06's formation energy in a cell of twice the area, eV": 0.01, "higher_forms_without_the_electronic_search": {"r²SCAN": [{"eV_higher": 0.3, "net_spin_moment_mu_B": 1, "new_bonds_angstrom": {"Si133–O248": 1.91, "Si179–O248": 1.61}, "broken_bonds_angstrom": {"C146–Si179": 2.91}}, {"eV_higher": 1.49, "net_spin_moment_mu_B": 1, "new_bonds_angstrom": {"Si145–O248": 1.7, "C146–O248": 1.47, "Si153–O248": 1.79}, "broken_bonds_angstrom": {"Si145–C146": 2.8}}]}}, {"charge": "−2", "formation_energy_eV": {"HSE06": 4.59, "HISS": 5.17, "r²SCAN": 3.42}, "in_HSE06": {"net_spin_moment_mu_B": 0, "atoms": [{"atom": "O248", "bonds_angstrom": {"Si179": 1.575, "Si147": 1.617}, "bond_angles_degrees": [153.9], "iao_charge": -0.9}, {"atom": "C134", "bonds_angstrom": {"Si115": 1.785, "Si135": 1.787, "Si133": 1.796}, "bond_angles_degrees": [108.5, 111.7, 113.3], "iao_charge": -1.2, "iao_charge_in_the_clean_stack": -1.09}, {"atom": "Si147", "bonds_angstrom": {"O248": 1.617, "O198": 1.638, "C160": 1.856, "C148": 1.912}, "bond_angles_degrees": [95.7, 98.9, 99.1, 113.1, 114.4, 134.8], "iao_charge": 1.47, "iao_charge_in_the_clean_stack": 1.3}, {"atom": "Si179", "bonds_angstrom": {"O248": 1.575, "O191": 1.62, "O241": 1.671, "C146": 1.861}, "bond_angles_degrees": [102.1, 103.4, 106.5, 112.0, 114.5, 118.3], "iao_charge": 1.66, "iao_charge_in_the_clean_stack": 1.66}, {"atom": "O198", "bonds_angstrom": {"Si147": 1.638, "Si189": 1.707}, "bond_angles_degrees": [116.0], "iao_charge": -0.94, "iao_charge_in_the_clean_stack": -0.88}], "new_bonds_angstrom": {"Si147–O248": 1.62, "Si179–O248": 1.57, "Si189–O198": 1.71}, "broken_bonds_angstrom": {"C134–Si147": 3.01, "Si179–O198": 3.9}, "largest_move_of_a_host_atom_angstrom": {"within 5 Å": 2.33, "beyond": 0.63}, "localised_orbitals": [{"eV": 1.64, "spin": "both", "filling": 1.0, "share_on_the_near_atoms": 0.6, "largest_shares": {"C134": 0.45}}], "included_correction_for_periodic_images_eV": 0.38, "near_atoms_angstrom": {"Si179": [0.59, 0.6, 0.65], "C146": [0.88, -0.54, -0.79], "O248": [-0.71, 1.49, 0.64], "O191": [0.6, -0.19, 2.06], "Si133": [-0.15, 0.08, -2.26], "O230": [-2.23, -0.87, 0.61], "O241": [1.8, 1.74, 0.49], "O242": [-0.22, -2.5, 0.61], "Si145": [0.76, -2.39, -0.67], "Si153": [2.64, -0.05, -0.91], "Si159": [-2.84, -0.01, -0.68], "C134": [-0.19, 1.88, -2.33], "C140": [-1.93, -0.59, -2.25], "C154": [2.48, 1.79, -0.81], "Si185": [-1.86, -2.5, 0.67], "Si147": [-1.6, 2.76, 0.18], "C160": [-3.0, 1.86, -0.64], "Si135": [1.49, 2.48, -2.28], "O198": [-1.96, 3.37, 1.66], "Si115": [-1.08, 2.51, -3.74], "C148": [-1.22, 4.45, -0.63], "Si189": [-2.41, 5.02, 1.7]}}, "change of HSE06's formation energy in a cell of twice the area, eV": 0.05, "higher_forms_without_the_electronic_search": {"HSE06": [{"eV_higher": 0.14, "net_spin_moment_mu_B": 0, "new_bonds_angstrom": {"C146–O248": 1.47, "Si153–O241": 1.72, "Si179–O248": 1.62}, "broken_bonds_angstrom": {"C132–Si153": 2.57, "C146–Si179": 2.62, "C154–O241": 2.68}}], "r²SCAN": [{"eV_higher": 0.13, "net_spin_moment_mu_B": 0, "new_bonds_angstrom": {"C146–O248": 1.49, "Si153–O241": 1.71, "Si179–O248": 1.62}, "broken_bonds_angstrom": {"C132–Si153": 2.62, "C146–Si179": 2.64, "C154–O241": 2.69}}, {"eV_higher": 0.91, "net_spin_moment_mu_B": 0, "new_bonds_angstrom": {"Si133–O248": 1.95, "Si159–O248": 1.73, "Si179–O248": 1.71}}]}}], "to_add_to_HSE06's_formation_energies_eV": {"with O from amorphous SiO₂ that is in equilibrium with the element Si": 4.29}, "agreement_of_the_functionals": {"formation_energies_of_one_sign": "5 of 5"}, "levels_in_a_second_code_eV": {"about": "Single points in VASP 6.6.1, at 600 eV in r²SCAN and 450 eV in HSE06, on the same structures, in the lowest of the spins tried and with no test of where the charge lies, with the same correction, and lined up with our DFT code's band edges by the middle of the clean cell's gap.", "r²SCAN": {"+2/+1": 0.89, "+2/0": 0.67, "+1/0": 0.45, "0/−1": 2.81, "0/−2": 2.19, "−1/−2": 1.57}}, "run_times": ["r²SCAN relaxation in our DFT code, 29 runs (247 to 248 atoms): 31 to 408 s each on 16 vCPUs (AMD EPYC, Intel Xeon, Intel Xeon 6975P-C).", "search of the defect's forms with the learned potential PET-MAD, 2 runs (248 atoms): 539 to 652 s each on 16 vCPUs (AMD EPYC).", "r²SCAN single point with a search for lower states in our DFT code, 8 runs (247 to 248 atoms): 78 to 232 s each on 16 vCPUs (AMD EPYC, AMD EPYC 9755, Intel Xeon, Intel Xeon 6975P-C).", "r²SCAN rough single points on the proposed forms in our DFT code, 6 runs (248 atoms): 65 to 212 s each on 16 vCPUs (AMD EPYC 9755, Intel Xeon).", "relaxations with a learned potential, and not DFT, 10 runs (248 atoms): 6 to 17 s each on one shared H100.", "r²SCAN relaxation in our DFT code, 9 runs (248 atoms): 12 to 24 s each on one H100.", "HSE06 relaxation in our DFT code, 7 runs (247 to 248 atoms): 183 to 769 s each on 16 vCPUs (AMD EPYC, Intel Xeon, Intel Xeon Platinum 8488C).", "HSE06 single point with a search for lower states in our DFT code (247 atoms): 29 s on one H200.", "HSE06 single point with a search for lower states in our DFT code, 6 runs (248 atoms): 621 to 2,356 s each on 16 vCPUs (AMD EPYC, Intel Xeon).", "HISS single point with a search for lower states in our DFT code, 5 runs (248 atoms): 41 to 46 s each on one H100.", "HISS single point with a search for lower states in our DFT code (247 atoms): 47 s on one H200.", "TASK single point with a search for lower states in our DFT code, 6 runs (247 to 248 atoms): 69 to 290 s each on 16 vCPUs (AMD EPYC, AMD EPYC 9755, Intel Xeon, Intel Xeon 6975P-C, Intel Xeon Platinum 8375C).", "HSE06 single point with a search for lower states in our DFT code, 5 runs (248 atoms): 27 to 129 s each on one H100.", "HSE06 relaxation in our DFT code (494 atoms): 749 s on 32 vCPUs (AMD EPYC).", "HSE06 relaxation in our DFT code, 5 runs (495 atoms): 26 to 57 s each on one H100."]}